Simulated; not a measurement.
{"material": "amorphous Si₇₃Mg₂₁Al₆ oxide", "family": "silicate glasses and oxynitrides", "design": {"base": "Si", "second": "Al", "second_percent": 6, "third": "Mg", "third_percent": 21, "fourth": null, "fourth_percent": 0, "nitrogen": 0}, "nominal_atomic_percent": {"Al": 2.17, "Mg": 7.61, "O": 63.77, "Si": 26.45}, "method": "One cell of this glass, which learned potentials quenched from the melt and DFT then relaxed. One cell's values scatter about the glass's. Springs kept the hot anions from pairing. So fast a quench leaves more disorder than a real glass has, and the composition may really crystallise or unmix. VASP then calculated the cells in r²SCAN+rVV10 at one k-point, without spin. A cell counts as relaxed if no force is over 0.15 eV/Å. A learned potential proposes how the ions follow a strain or a field, and directions in which it slides are pinned. That can leave one cell's modulus a fifth too high. The moduli are Voigt's averages, an upper bound. Neighbours are counted within 1.32 times the cation's usual distance to its three nearest anions, and their means are over the cations. The mean bond length averages each kind of bond's median. The formation energy is from the elements' crystals and molecules, whose runs had their own cutoff and k-meshes, with no correction. The electrons' responses are plain r²SCAN's. The spectrum is of independent electrons on a finer mesh, with the empty bands raised by HSE06's shift. Tauc's line is fitted where α is 30,000 to 200,000 per cm, and no gap is given where it ends well below the cells' lowest transitions. The index is at 633 nm, from ε∞ in a finite field, with that spectrum's dispersion.", "check_against_measurements": {"summary": "Against measurements on dense films and bulk glasses of oxides and oxynitrides, this method's mean error, and its root-mean-square error in a change, were: density 1% low and 5% (45 cases); Young's modulus 18% low and 21% (29 cases); index 1% high and 3% (34 cases); dielectric constant κ 3% low and 37% (76 cases); Tauc gap 13% low and 23% (31 cases, and 1 with no value). Over amorphous materials of all sorts, they were 1% high and 2% for 50 bond lengths, and 1% high and 13% for 53 coordination numbers. No formation energy or thermal conductivity was compared.", "properties": {"density": {"bar": "met", "least_change_taken_as_resolved": "12%"}, "Young's modulus": {"bar": "missed, with an error in a change of 21% (23% among films), against a bar of 11% and 64% for predicting no change", "least_change_taken_as_resolved": "26%"}, "refractive index": {"bar": "missed, with an error in a change of 4.1% among films, against a bar of 3.5% and 19% for predicting no change", "least_change_taken_as_resolved": "7%"}, "dielectric constant κ": {"bar": "missed, with an error in a change of 37% (45% among films), against a bar of 15% and 90% for predicting no change", "least_change_taken_as_resolved": "45%"}, "Tauc gap": {"bar": "missed, with an error in a change of 23%, against a bar of 9% and 39% for predicting no change", "least_change_taken_as_resolved": "26%"}, "mean bond length": {"bar": "missed, with an error in a change of 2.7% among films, against a bar of 2% and 22% for predicting no change", "least_change_taken_as_resolved": "4%"}, "mean coordination number": {"bar": "missed, with an error in a change of 13% (15% among films), against a bar of 10% and 69% for predicting no change", "least_change_taken_as_resolved": "17%"}}}, "atoms_in_the_cell": {"Al": 2, "Mg": 8, "O": 63, "Si": 26}, "density_g_per_cm3": 2.647, "youngs_modulus_gpa": 95.228, "mean_coordination": 4.306, "mean_bond_length_angstrom": 1.756, "formation_energy_ev_per_atom": -2.982, "static_dielectric_constant": 5.516, "refractive_index": 1.556, "tauc_gap_ev": 6.629, "bulk_modulus_gpa": 57.031, "shear_modulus_gpa": 38.973, "electronic_dielectric_constant": 2.391, "hse06_gap_between_levels_at_gamma_ev": 5.76, "failures": [], "structure_from_the_learned_potential": {"cubic_cell_side_angstrom": 10.781, "positions_angstrom": {"Al": [[2.165, 1.699, 3.72], [1.55, 9.626, 9.816]], "Mg": [[9.598, 0.993, 2.748], [4.45, 4.594, 3.411], [9.694, 8.978, 8.427], [10.661, 6.902, 5.531], [2.417, 9.974, 2.118], [6.706, 9.601, 7.7], [7.243, 8.385, 10.448], [4.357, 6.906, 1.458]], "O": [[2.798, 5.983, 3.904], [6.529, 1.456, 5.72], [5.515, 4.631, 5.074], [5.263, 4.82, 7.733], [0.477, 5.089, 2.658], [1.144, 1.245, 10.56], [1.017, 9.535, 0.728], [7.81, 1.201, 10.22], [2.651, 9.932, 6.302], [9.867, 2.379, 0.742], [5.511, 2.607, 2.996], [9.964, 2.072, 8.947], [3.812, 4.974, 1.396], [4.058, 7.978, 5.18], [1.78, 1.822, 5.461], [10.715, 7.431, 1.689], [2.895, 3.81, 7.002], [7.355, 4.063, 1.85], [3.175, 8.206, 2.638], [0.076, 10.251, 6.022], [3.546, 4.044, 9.632], [1.508, 8.176, 4.853], [8.508, 10.134, 7.123], [9.86, 5.292, 0.407], [7.37, 8.746, 3.263], [3.844, 7.619, 10.156], [9.672, 9.742, 2.234], [8.669, 6.094, 2.598], [2.946, 6.103, 8.131], [7.741, 1.507, 2.081], [5.361, 10.367, 2.85], [8.706, 5.738, 8.791], [5.431, 1.209, 0.963], [9.662, 8.038, 4.391], [4.204, 1.114, 4.338], [7.196, 6.245, 6.608], [5.841, 9.591, 9.509], [7.635, 8.057, 8.5], [1.681, 1.796, 8.051], [4.069, 1.56, 6.887], [0.663, 5.191, 5.217], [5.832, 6.035, 2.625], [9.383, 8.727, 10.494], [4.292, 8.51, 7.82], [0.645, 1.753, 2.525], [8.899, 10.624, 4.375], [3.156, 1.105, 2.196], [0.315, 10.425, 8.821], [7.453, 3.716, 6.667], [2.455, 3.547, 3.651], [1.391, 8.032, 9.121], [9.685, 7.4, 7.13], [5.295, 10.133, 6.186], [9.144, 1.684, 6.109], [1.666, 3.52, 0.73], [1.968, 5.891, 10.585], [7.292, 10.049, 1.03], [8.096, 3.703, 10.06], [1.653, 10.57, 3.846], [8.025, 2.909, 4.147], [3.21, 10.1, 9.779], [5.752, 8.208, 1.16], [7.39, 6.14, 0.321]], "Si": [[8.282, 6.819, 7.667], [7.215, 5.688, 1.961], [2.81, 4.545, 0.235], [8.943, 2.366, 10.159], [0.731, 2.27, 0.983], [4.74, 1.12, 2.582], [7.784, 2.489, 5.715], [5.0, 0.954, 5.729], [2.888, 7.587, 4.097], [10.342, 8.828, 0.996], [1.516, 4.853, 3.936], [9.342, 0.075, 5.973], [2.566, 2.245, 6.773], [6.272, 4.876, 6.431], [6.957, 0.818, 0.749], [8.902, 9.116, 3.612], [0.573, 1.237, 9.019], [6.329, 9.287, 2.155], [2.476, 6.905, 9.445], [4.022, 9.08, 6.353], [10.143, 5.938, 1.882], [1.42, 9.823, 5.238], [3.698, 4.654, 8.114], [4.349, 9.039, 9.397], [8.523, 5.241, 10.277], [7.104, 2.845, 2.826]]}}, "structure_relaxed_by_dft": {"cubic_cell_side_angstrom": 10.762, "positions_angstrom": {"Al": [[2.173, 1.687, 3.717], [1.54, 9.636, 9.811]], "Mg": [[9.581, 0.984, 2.743], [4.44, 4.576, 3.397], [9.683, 8.963, 8.421], [10.648, 6.878, 5.537], [2.421, 9.959, 2.108], [6.696, 9.593, 7.694], [7.234, 8.359, 10.432], [4.341, 6.887, 1.456]], "O": [[2.797, 5.966, 3.887], [6.522, 1.463, 5.7], [5.511, 4.611, 5.056], [5.255, 4.847, 7.713], [0.478, 5.056, 2.652], [1.138, 1.226, 10.541], [1.013, 9.524, 0.74], [7.806, 1.179, 10.196], [2.643, 9.907, 6.299], [9.848, 2.366, 0.744], [5.504, 2.601, 2.984], [9.95, 2.094, 8.923], [3.804, 4.961, 1.39], [4.054, 7.956, 5.174], [1.774, 1.816, 5.452], [10.712, 7.405, 1.685], [2.893, 3.818, 6.972], [7.348, 4.058, 1.842], [3.169, 8.193, 2.63], [0.074, 10.239, 6.012], [3.535, 4.048, 9.6], [1.501, 8.152, 4.843], [8.49, 10.123, 7.127], [9.841, 5.274, 0.4], [7.349, 8.716, 3.271], [3.832, 7.61, 10.144], [9.649, 9.714, 2.244], [8.655, 6.088, 2.592], [2.927, 6.111, 8.11], [7.728, 1.499, 2.074], [5.343, 10.342, 2.847], [8.683, 5.72, 8.763], [5.419, 1.2, 0.952], [9.649, 8.018, 4.403], [4.188, 1.116, 4.324], [7.192, 6.248, 6.569], [5.84, 9.589, 9.507], [7.613, 8.04, 8.487], [1.692, 1.803, 8.046], [4.067, 1.563, 6.876], [0.67, 5.171, 5.216], [5.813, 6.022, 2.627], [9.366, 8.712, 10.483], [4.301, 8.503, 7.814], [0.645, 1.741, 2.531], [8.865, 10.605, 4.378], [3.145, 1.105, 2.181], [0.307, 10.417, 8.799], [7.444, 3.721, 6.666], [2.467, 3.528, 3.64], [1.38, 8.04, 9.117], [9.682, 7.397, 7.129], [5.288, 10.12, 6.164], [9.139, 1.692, 6.105], [1.66, 3.504, 0.715], [1.951, 5.882, 10.566], [7.283, 10.019, 1.038], [8.064, 3.691, 10.044], [1.664, 10.545, 3.836], [8.02, 2.914, 4.138], [3.204, 10.092, 9.773], [5.736, 8.18, 1.154], [7.375, 6.135, 0.318]], "Si": [[8.27, 6.811, 7.644], [7.198, 5.683, 1.959], [2.799, 4.535, 0.228], [8.923, 2.361, 10.139], [0.733, 2.254, 0.987], [4.73, 1.119, 2.569], [7.78, 2.497, 5.708], [4.994, 0.959, 5.713], [2.882, 7.57, 4.088], [10.325, 8.808, 1.008], [1.52, 4.83, 3.931], [9.321, 0.079, 5.971], [2.563, 2.25, 6.759], [6.266, 4.88, 6.412], [6.945, 0.803, 0.741], [8.88, 9.092, 3.623], [0.571, 1.248, 8.997], [6.312, 9.256, 2.158], [2.458, 6.904, 9.432], [4.02, 9.063, 6.345], [10.13, 5.915, 1.878], [1.414, 9.8, 5.229], [3.69, 4.666, 8.087], [4.347, 9.033, 9.393], [8.501, 5.229, 10.251], [7.097, 2.84, 2.817]]}}, "run_times": ["melt and quench on the learned potential PET-MAD-S 1.6 (with VASP's single points, to correct its pressure), 6 runs (97 to 102 atoms): 6,519 to 8,057 s each on 4 vCPUs (AMD EPYC).", "r²SCAN+rVV10 relaxation in VASP, 6 runs (97 to 102 atoms): 221 to 612 s each on 16 vCPUs (AMD EPYC, Intel Xeon).", "r²SCAN response to a field in VASP, 4 runs (97 to 102 atoms): 657 to 1,527 s each on 16 vCPUs (AMD EPYC, Intel Xeon).", "r²SCAN response to a field in VASP (again, by damped steps, as the Born charges had missed their sum rule), 2 runs (99 to 102 atoms): 944 to 1,053 s each on 16 vCPUs (Intel Xeon).", "r²SCAN+rVV10 force constants in VASP, 4 runs (97 to 102 atoms): 409 to 1,266 s each on 16 vCPUs (AMD EPYC, Intel Xeon).", "r²SCAN+rVV10 elastic constants in VASP, 5 runs (97 to 102 atoms): 741 to 1,116 s each on 16 vCPUs (AMD EPYC, Intel Xeon).", "HSE06 levels in VASP, 4 runs (97 to 102 atoms): 117 to 222 s each on 16 vCPUs (AMD EPYC, Intel Xeon).", "r²SCAN optical spectrum in VASP, 4 runs (97 to 102 atoms): 531 to 661 s each on 16 vCPUs (AMD EPYC).", "r²SCAN+rVV10 elastic constants in VASP, with no result: 1,366 s on 16 vCPUs (AMD EPYC)."]}